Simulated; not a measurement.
{"formula": "Nb2Rh2Pd", "space_group": "C2/m", "property": "plasma frequency and Fermi velocity", "method": {"name": "r²SCAN", "program": "The DFT code and BoltzTraP2 26.3.1", "known_error": "In our tests on 28 metals, its plasma frequencies missed the measured ones by 13% in the median and were mostly too high, most of all in the magnets Fe and FeSn, at 1.7 and 2.6 times the measured."}, "notes": ["BoltzTraP2 interpolated the bands from 2008 irreducible k-points. The sums over the Fermi surface are at 300 K, without spin–orbit coupling. The plasma frequency is Drude's, unscreened. All electrons are taken to have one mean free path λ, which isn't calculated. Correlations that make electrons heavier are left out."], "structure": {"cell": {"a": 8.615, "b": 4.013, "c": 6.2, "beta": 133.5}, "sites": [["Nb", "4i", 0.4253, 0, 0.6376], ["Rh", "4i", 0.201, 0, 0.7895], ["Pd", "2a", 0, 0, 0]], "relaxed_in": "r²SCAN", "starting_structure": "a calculated one from the Alexandria database"}, "values": {"plasma_frequency_eV": 4.52, "rms_fermi_velocity_1e5_m_per_s": 3.88, "resistivity_times_mean_free_path_1e-16_ohm_m2": 10.1, "lowest_plasma_frequency_eV": 4.25, "highest_plasma_frequency_eV": 4.8, "resistivity_times_mean_free_path_along_best_axis_1e-16_ohm_m2": 8.91, "resistivity_times_mean_free_path_along_worst_axis_1e-16_ohm_m2": 11.8}, "ground_state": {"method": "r²SCAN", "program": "dft", "energy_above_hull_meV_per_atom": 77, "magnetic_order": "none"}, "notes_on_the_results": {"notes": ["The plasma frequency is 4.80 eV at 6° from [10−1], 4.50 along b and 4.25 at 19° from [101], with a root mean square of 4.52. On their own k-mesh, these sums have 0.81 states per eV and atom at the Fermi level.", "The resistivity times λ is 8.91 × 10⁻¹⁶ Ω m² at 12° from a, 10.1 along b and 11.8 at 12° from the normal to the ab plane, with a harmonic mean of 10.1."]}, "run_times": {"this_property": ["r²SCAN single point with band energies, 3 runs (5 atoms, 640 k-points): from 21 s (bands at 280 k-points) to 28 s (bands at 320 k-points) on 4 vCPUs (Intel Xeon), summing to 76 s.", "r²SCAN single point with band energies, 3 runs (5 atoms, 640 k-points): from 7 s (bands at 746 k-points) to 22 s (bands at 1,004 k-points) on 16 vCPUs, summing to 42 s.", "BoltzTraP2, band interpolation and Boltzmann transport, 3 runs (5 atoms, 4 bands): from 4 s (280 irreducible k-points) to 18 s (2,008 irreducible k-points) on 4 vCPUs (AMD EPYC), summing to 28 s.", "Together these used 18 vCPU-minutes."]}}